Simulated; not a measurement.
{"formula": "Ba2HgS5", "space_group": "Pnma", "property": "the band gap in LAK, TASK, mTASK or HLE17, semilocal stand-ins for a hybrid", "method": {"name": "a meta-GGA made for gaps, starting from the crystal as relaxed in r²SCAN+rVV10", "program": "VASP 6.6.1", "settings": {"functional": "HLE17"}, "run_in": "HLE17", "in_general": "Each meta-GGA is self-consistent on the ground state's structure and magnetic order, without spin–orbit coupling. Against measured gaps, our mean signed errors for s–p semiconductors and for insulators over 4.5 eV were: TASK +0.1 and −0.5 eV, mTASK +0.4 and +0.5, LAK −0.2 and −2.4, HLE17 −0.3 and −1.7, and r²SCAN −0.6 and −2.5. All were low for oxides with empty d shells, and TASK averaged −0.7 in oxides and fluorides. VASP gives the levels, and our own scripts find the band edges. Any check in GPAW calls Libxc through a wrapper of our own for LAK and HLE17, and makes some of its PAW files afresh.", "caveats": ["HLE17's authors scaled its exchange and correlation empirically, partly to match semiconductors' measured band gaps, and this crystal may have been among those used."]}, "values": {"band_gap_in_HLE17_in_eV": 2.26, "excess_of_the_least_direct_gap_over_the_band_gap_in_HLE17_in_eV": 0}, "structure": {"cell": {"a": 12.203, "b": 8.611, "c": 8.334}, "sites": [["Ba", "8d", 0.1878, 0.0067, 0.1431], ["Hg", "4c", 0.4915, 0.25, 0.9845], ["S", "4c", 0.1771, 0.25, 0.4448], ["S", "4c", 0.3056, 0.25, 0.9097], ["S", "4c", 0.4725, 0.25, 0.4296], ["S", "8d", 0.068, 0.5499, 0.8024]], "relaxed_in": "r²SCAN+rVV10", "starting_structure": "a measured one from the Crystallography Open Database"}, "notes_on_the_results": {"notes": ["Band gap in HLE17, by VASP, on the structure that r²SCAN+rVV10 gave: 2.26 eV, direct, at a point near k = (0, 0, 0.42). Here k is in the reciprocal axes of the conventional cell.", "Band gap in r²SCAN+rVV10 itself, by our DFT code in the ground state: 1.90 eV, direct, at a point near k = (0, 0, 0.42)."]}, "run_times": {"this_calculation": ["VASP, HLE17 ground state and band-edge search (32 atoms, 18 k-points): 42 min on 16 vCPUs (Intel Xeon)."]}}